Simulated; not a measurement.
{"formula": "La2CoFeO6", "space_group": "R-3", "property": "surface energy and band edges", "of": {"face": "(1 0 -1 1)", "termination": "half a plane of Co, with O at 0.84 Å beneath it as cut"}, "method": {"name": "r²SCAN+U (U = 2.3 eV on Co and 2.5 eV on Fe) on a slab, with HSE06 for the band edges that are marked so", "program": "dft", "known_error": "Magnets with a gap are untested, and on ten faces of other crystals ionisation energies were on average 0.8 eV too low in r²SCAN and 0.4 eV off in HSE06, and up to 1.7 and 1.1 too low. No slab in those tests had a U."}, "notes": ["The slab was started in the crystal's magnetic order, and no other was tried at the face.", "The band edges are the crystal's own, and leave out the face's states in the gap.", "The moments are sizes, for each element's outermost atoms, however deep those lie. Each is within a sphere whose radius is about 0.4 of its atom's shortest bond, so a change in that bond at the face changes the value by that alone.", "The cut leaves half of one plane on each side, and a face that ends in a whole plane can have very different values.", "The cut breaks 19.4 La–O (2.43 to 3.07 Å) and 11.6 Co–O (1.93 Å) bonds per nm², for the two new faces together.", "With a U, the d or f electrons at a face may have several states, and no other was sought.", "The slab is bare and stoichiometric. A learned potential (PET-OMat) chose its cut and starting positions, from which r²SCAN+U relaxed it, with its middle held. A reconstruction may have been missed.", "The remaining notes are on the crystal's structure and ground state.", "In our tests on oxides, the gap in r²SCAN with a U missed measured ones by 0.5 eV on average, and was about as often too wide as too narrow.", "r²SCAN+U can choose the wrong magnetic order, or give one to a crystal that really has none."], "caution": "Some of these results are doubtful; see the notes after them.", "structure": {"cell": {"a": 5.506, "c": 13.234}, "sites": [["La", "6c", 0, 0, 0.2491], ["Co", "3a", 0, 0, 0], ["Fe", "3b", 0, 0, 0.5], ["O", "18f", 0.0061, 0.4447, 0.7491]], "relaxed_in": "r²SCAN+U (U = 2.3 eV on Co and 2.5 eV on Fe)", "starting_structure": "a calculated one from the Open Quantum Materials Database", "slab": {"atoms": 100, "thickness_A": 22.4, "surface_cell": {"a": 5.44, "b": 9.5, "gamma": 90.8}}}, "values": {"surface_energy_J_per_m2": 1.7, "ionisation_energy_eV": 4.57, "electron_affinity_eV": 2.5, "ionisation_energy_hse06_eV": 5.07, "electron_affinity_hse06_eV": 2.04, "gap_at_face_eV": 0.69, "filled_surface_states_above_valence_top_eV": 0.2, "empty_surface_states_below_conduction_bottom_eV": 1.18, "tensile_surface_stress_averaged_over_directions_N_per_m": -1.0, "outer_atoms_move_out_from_slab_middle_A": {"Co": -0.33}, "moment_within_spheres_of_topmost_atoms_μB": {"Fe": {"least": 3.26, "greatest": 3.82}}, "their_moment_within_spheres_in_the_crystal_μB": {"Fe": 3.91}}, "ground_state": {"method": "r²SCAN+U", "program": "dft", "energy_above_hull_meV_per_atom": 0, "magnetic_order": "ferromagnetic"}, "notes_on_the_results": {"notes": ["The surface energy isn't converged with thickness, or else the two slabs' spins or orbitals are in different states: a thinner slab gives 1.83 J/m².", "The band edges in HSE06 rest on its gap for the crystal, of 3.03 eV. If this gap lies between the filled and the empty d levels of Co, HSE06 may overstate it, since in pyrite it sets such levels over 1 eV farther apart than GW does (Zhang and Jiang, 2021, Front. Chem. 9, 747972).", "The surface stress isn't converged with thickness: a thinner slab gives -1.9 N/m.", "Another cut of this face gives 1.57 J/m², as the mean of its two sides."]}, "run_times": {"this_property": ["The learned potential PET-OMat, first guess at the structure, which DFT may not use (10 atoms): 10 s on 4 vCPUs (Intel Xeon).", "The learned potential PET-OMat, screening and relaxations of candidate slabs, 3 runs (at most 96 atoms): from 1.7 min (1 face) to 3.5 min (13 faces) on 16 vCPUs (AMD EPYC), summing to 7.0 min.", "r²SCAN+U relaxation in a fixed cell, 8 runs (spin-polarised, cell with vacuum): from 64 s (40 atoms, 9 k-points, 7 steps) to 11 min (100 atoms, 15 k-points, 9 steps) on 16 vCPUs (AMD EPYC), summing to 28 min.", "r²SCAN+U single point, 18 runs (spin-polarised): from 18 s (40 atoms, 6 k-points, cell with vacuum) to 10 min (50 atoms, 100 k-points, cell with vacuum) on 16 vCPUs, summing to 48 min.", "r²SCAN+U single point, 3 runs (10 atoms, spin-polarised): from 39 s (96 k-points) to 42 s (108 k-points) on 4 vCPUs (Intel Xeon), summing to 2.0 min.", "r²SCAN+U single point with band energies, 4 runs (spin-polarised, cell with vacuum): from 2.3 min (60 atoms, 12 k-points, bands at 29 k-points) to 9.7 min (100 atoms, 12 k-points, bands at 22 k-points) on 16 vCPUs, summing to 24 min.", "r²SCAN+U single point with band energies (10 atoms, 4×4×4 k-mesh, bands at 1 k-point, spin-polarised): 34 s on 4 vCPUs (Intel Xeon).", "HSE06 single point with band energies (10 atoms, 4×4×4 k-mesh, bands at 3 k-points, spin-polarised): 39 s on 16 vCPUs (AMD EPYC).", "HSE06 single point, 4 runs (6 k-points, spin-polarised, cell with vacuum): from 4.0 min (40 atoms) to 10 min (60 atoms) on 16 vCPUs (AMD EPYC), summing to 27 min.", "Together these used 36 vCPU-hours.", "These runs were for 5 cuts of its faces together."]}}